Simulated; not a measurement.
{"series": "Wet etching by water, with 6 further water molecules: Si–OSiH₃, with F or OSiH₃ on the centre", "what_changes": "the number of OSiH₃ groups on the centre", "about": "These values are gathered from the members' own records, and the series may have further members that aren't given here. A pair of members is compared in the methods that have both. The methods disagree on it if two put it in opposite orders, each by more than any stated margin, and it's otherwise too close to tell if one is within that margin. Signs are counted likewise. A percentage is null where the mean size is within the margin. Agreement between methods doesn't show that they're right.", "quantities": [{"quantity": "the free-energy barrier at 25 °C, in kJ/mol, as the largest rise from the separate reactants, their complex or an intermediate", "methods_and_checks": ["Each cluster is a free molecule, whose name gives the bond that breaks after a dash, or as atoms 1 and 2 of its SMILES, and one step's rate isn't a film's etch rate. The functionals' values are def2-TZVPD single points by PySCF 2.15.1, in SMD water unless another continuum is named, on B3LYP-D4's structures, which a learned potential proposed, and with B3LYP-D4's vibrations. Any CCSD(T) is Psi4 1.11's DLPNO, with MP2's correction to the basis limit and ωB97M-V's solvation. The separate reactants are the cluster alone, and the etchant with its waters, each at 1 mol/L but for water, which is pure. Every method's barrier is along the path whose top is the lowest found by ωB97M-V, though it may start from a minimum beside that path, and every method's highest free energy is on that same path, which needn't be the lowest by the other methods. These calculations missed their check against measurements. ωB97M-V's barriers are 13 kJ/mol (17%) off on average for molecules in water, and order 49 of 53 clearly different pairs rightly, but its differences are about as far off as the measured ones are large. Against films' etch rates it's 27 kJ/mol (30%) off for Si, Ge and their compounds, and 44 (54%) too low for metals' oxides. It orders only 24 of 35 clear pairs of films rightly, and wrongly makes nitride faster than silica in dilute HF, and Ge slower than Si in H₂O₂."], "members": [{"member": "SiF₃–OSiH₃", "note": "Associative. Its record lists a doubt.", "ωB97M-V": 31.7, "PBE0-D3(BJ)": 27.7, "r²SCAN-D4": 28.5, "LC-ωPBE-D3(BJ)": 33.6, "ωB97M-V in C-PCM": 33.6}, {"member": "Si(OSiH₃)F₂–OSiH₃", "note": "Associative.", "ωB97M-V": 43.3, "PBE0-D3(BJ)": 45.1, "r²SCAN-D4": 39.1, "LC-ωPBE-D3(BJ)": 45.3, "ωB97M-V in C-PCM": 48.3}], "agreement": {"margin": 4.0, "all methods": {"on_each_member's_sign": {"agree": 2, "disagree": 0}, "on_each_pair's_order": {"agree": 1, "disagree": 0}}, "PBE0-D3(BJ) against ωB97M-V": {"on_each_member's_sign": {"agree": 2, "disagree": 0}, "on_each_pair's_order": {"agree": 1, "disagree": 0}, "mean_difference": -1.1, "mean_absolute_difference_as_percent_of_the_mean_size": 7.7, "mean_absolute_difference_in_changes_between_members_as_percent_of_their_mean_size": 50.0}, "r²SCAN-D4 against ωB97M-V": {"on_each_member's_sign": {"agree": 2, "disagree": 0}, "on_each_pair's_order": {"agree": 1, "disagree": 0}, "mean_difference": -3.7, "mean_absolute_difference_as_percent_of_the_mean_size": 9.9, "mean_absolute_difference_in_changes_between_members_as_percent_of_their_mean_size": 8.6}, "LC-ωPBE-D3(BJ) against ωB97M-V": {"on_each_member's_sign": {"agree": 2, "disagree": 0}, "on_each_pair's_order": {"agree": 1, "disagree": 0}, "mean_difference": 1.95, "mean_absolute_difference_as_percent_of_the_mean_size": 5.2, "mean_absolute_difference_in_changes_between_members_as_percent_of_their_mean_size": 0.9}, "ωB97M-V in C-PCM against ωB97M-V": {"on_each_member's_sign": {"agree": 2, "disagree": 0}, "on_each_pair's_order": {"agree": 1, "disagree": 0}, "mean_difference": 3.45, "mean_absolute_difference_as_percent_of_the_mean_size": 9.2, "mean_absolute_difference_in_changes_between_members_as_percent_of_their_mean_size": 26.7}}}, {"quantity": "the path's highest free energy above the separate reactants at 25 °C, in kJ/mol", "methods_and_checks": ["Each cluster is a free molecule, whose name gives the bond that breaks after a dash, or as atoms 1 and 2 of its SMILES, and one step's rate isn't a film's etch rate. The functionals' values are def2-TZVPD single points by PySCF 2.15.1, in SMD water unless another continuum is named, on B3LYP-D4's structures, which a learned potential proposed, and with B3LYP-D4's vibrations. Any CCSD(T) is Psi4 1.11's DLPNO, with MP2's correction to the basis limit and ωB97M-V's solvation. The separate reactants are the cluster alone, and the etchant with its waters, each at 1 mol/L but for water, which is pure. Every method's barrier is along the path whose top is the lowest found by ωB97M-V, though it may start from a minimum beside that path, and every method's highest free energy is on that same path, which needn't be the lowest by the other methods. These calculations missed their check against measurements. ωB97M-V's barriers are 13 kJ/mol (17%) off on average for molecules in water, and order 49 of 53 clearly different pairs rightly, but its differences are about as far off as the measured ones are large. Against films' etch rates it's 27 kJ/mol (30%) off for Si, Ge and their compounds, and 44 (54%) too low for metals' oxides. It orders only 24 of 35 clear pairs of films rightly, and wrongly makes nitride faster than silica in dilute HF, and Ge slower than Si in H₂O₂."], "members": [{"member": "SiF₃–OSiH₃", "ωB97M-V": 26.2, "PBE0-D3(BJ)": 27.4, "r²SCAN-D4": 21.1, "LC-ωPBE-D3(BJ)": 27.1, "ωB97M-V in C-PCM": 33.6}, {"member": "Si(OSiH₃)F₂–OSiH₃", "ωB97M-V": 43.3, "PBE0-D3(BJ)": 45.1, "r²SCAN-D4": 39.1, "LC-ωPBE-D3(BJ)": 45.3, "ωB97M-V in C-PCM": 48.3}], "agreement": {"margin": 4.0, "all methods": {"on_each_member's_sign": {"agree": 2, "disagree": 0}, "on_each_pair's_order": {"agree": 1, "disagree": 0}}, "PBE0-D3(BJ) against ωB97M-V": {"on_each_member's_sign": {"agree": 2, "disagree": 0}, "on_each_pair's_order": {"agree": 1, "disagree": 0}, "mean_difference": 1.5, "mean_absolute_difference_as_percent_of_the_mean_size": 4.3, "mean_absolute_difference_in_changes_between_members_as_percent_of_their_mean_size": 3.5}, "r²SCAN-D4 against ωB97M-V": {"on_each_member's_sign": {"agree": 2, "disagree": 0}, "on_each_pair's_order": {"agree": 1, "disagree": 0}, "mean_difference": -4.65, "mean_absolute_difference_as_percent_of_the_mean_size": 13.4, "mean_absolute_difference_in_changes_between_members_as_percent_of_their_mean_size": 5.3}, "LC-ωPBE-D3(BJ) against ωB97M-V": {"on_each_member's_sign": {"agree": 2, "disagree": 0}, "on_each_pair's_order": {"agree": 1, "disagree": 0}, "mean_difference": 1.45, "mean_absolute_difference_as_percent_of_the_mean_size": 4.2, "mean_absolute_difference_in_changes_between_members_as_percent_of_their_mean_size": 6.4}, "ωB97M-V in C-PCM against ωB97M-V": {"on_each_member's_sign": {"agree": 2, "disagree": 0}, "on_each_pair's_order": {"agree": 1, "disagree": 0}, "mean_difference": 6.2, "mean_absolute_difference_as_percent_of_the_mean_size": 17.8, "mean_absolute_difference_in_changes_between_members_as_percent_of_their_mean_size": 14.0}}}, {"quantity": "the free energy of the whole reaction with the neutral reagent, between separate molecules with no explicit water at 25 °C, in kJ/mol", "methods_and_checks": ["Each cluster is a free molecule, whose name gives the bond that breaks after a dash, or as atoms 1 and 2 of its SMILES, and one step's rate isn't a film's etch rate. The functionals' values are def2-TZVPD single points by PySCF 2.15.1, in SMD water unless another continuum is named, on B3LYP-D4's structures, which a learned potential proposed, and with B3LYP-D4's vibrations. Any CCSD(T) is Psi4 1.11's DLPNO, with MP2's correction to the basis limit and ωB97M-V's solvation. The separate reactants are the cluster alone, and the etchant with its waters, each at 1 mol/L but for water, which is pure.", "Against eight measured equilibria, ωB97M-V's net reactions are 28 kJ/mol (109%) too favourable for the four in which HF replaces a borate's OH, and 6 (47%) off on average for the rest."], "members": [{"member": "SiF₃–OSiH₃", "ωB97M-V": 1.5, "PBE0-D3(BJ)": 1.7, "r²SCAN-D4": 0.1, "LC-ωPBE-D3(BJ)": 3.7, "CCSD(T)": 4.0, "ωB97M-V in C-PCM": 2.2}, {"member": "Si(OSiH₃)F₂–OSiH₃", "ωB97M-V": 6.5, "PBE0-D3(BJ)": 7.6, "r²SCAN-D4": 5.5, "LC-ωPBE-D3(BJ)": 9.4, "CCSD(T)": 9.1, "ωB97M-V in C-PCM": 7.0}], "agreement": {"margin": 4.0, "all methods": {"on_each_member's_sign": {"agree": 1, "disagree": 0, "too_close_to_tell": 1}, "on_each_pair's_order": {"agree": 1, "disagree": 0}}, "PBE0-D3(BJ) against ωB97M-V": {"on_each_member's_sign": {"agree": 1, "disagree": 0, "too_close_to_tell": 1}, "on_each_pair's_order": {"agree": 1, "disagree": 0}, "mean_difference": 0.65, "mean_absolute_difference_as_percent_of_the_mean_size": null, "mean_absolute_difference_in_changes_between_members_as_percent_of_their_mean_size": 18.0}, "r²SCAN-D4 against ωB97M-V": {"on_each_member's_sign": {"agree": 1, "disagree": 0, "too_close_to_tell": 1}, "on_each_pair's_order": {"agree": 1, "disagree": 0}, "mean_difference": -1.2, "mean_absolute_difference_as_percent_of_the_mean_size": null, "mean_absolute_difference_in_changes_between_members_as_percent_of_their_mean_size": 8.0}, "LC-ωPBE-D3(BJ) against ωB97M-V": {"on_each_member's_sign": {"agree": 1, "disagree": 0, "too_close_to_tell": 1}, "on_each_pair's_order": {"agree": 1, "disagree": 0}, "mean_difference": 2.55, "mean_absolute_difference_as_percent_of_the_mean_size": null, "mean_absolute_difference_in_changes_between_members_as_percent_of_their_mean_size": 14.0}, "CCSD(T) against ωB97M-V": {"on_each_member's_sign": {"agree": 1, "disagree": 0, "too_close_to_tell": 1}, "on_each_pair's_order": {"agree": 1, "disagree": 0}, "mean_difference": 2.55, "mean_absolute_difference_as_percent_of_the_mean_size": null, "mean_absolute_difference_in_changes_between_members_as_percent_of_their_mean_size": 2.0}, "ωB97M-V in C-PCM against ωB97M-V": {"on_each_member's_sign": {"agree": 1, "disagree": 0, "too_close_to_tell": 1}, "on_each_pair's_order": {"agree": 1, "disagree": 0}, "mean_difference": 0.6, "mean_absolute_difference_as_percent_of_the_mean_size": null, "mean_absolute_difference_in_changes_between_members_as_percent_of_their_mean_size": 4.0}}}]}